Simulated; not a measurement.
{"material": "TiN(001) on LiCl(110) (rock salt structure)", "family": "metal films on oxides and halides", "design": {"metal": "TiN(001)", "substrate": "LiCl(110)"}, "interface": "TiN(001) on LiCl(110) (rock salt structure)", "metal_structure": "rock salt", "model": "A clean film on a clean face, at 0 K. It is strained to a common cell with at least six of its atoms to a layer, and never to a smaller one or a multiple of that, even where the two lattices match, so it usually meets the face at many different sites. The work of adhesion is the work to part them, or twice the metal's surface energy if that is less. The contact angle follows from it by the Young–Dupré equation.", "method": "r²SCAN+rVV10 with PAW at 450 eV, in the DFT code. The learned potential PET-MAD searched for the face's reconstruction and the film's placing, and DFT relaxed the lowest that it found, with the ceramic's lower half held and the film's outer layers rigid. There is no dipole correction. Each material's crystal and surface energy, and an insulator's band edges, were calculated once beforehand, and aren't among this design's timed runs.", "check_against_measurements": {"summary": "The work of adhesion was compared with published wetting, mostly read at second hand (Harding 1970, Ogino 1973, Li 1992, Gladkikh 2015, and others). Nearly all is of liquid drops, whose works were divided by 0.78, the median ratio of the liquids' measured tensions to the calculated surface energies. On 46 pairs, changes were 0.73 J/m² off, against 0.84 for predicting none, but changes of substrate alone were no better than predicting none, and Fe, Co and Ni on silica came out about 1 J/m² too low. So the least change is supported only for a change of metal. A single contact angle, fitted to all pairs, does better, at 0.60. Pairs that reacted in the laboratory were left out, though some are allowed here, such as Ti on MgO. The angle was not scored, and the height and the barrier are unchecked. Three pairs that were found later, on Y₂O₃ and BaTiO₃, were missed by 0.4 to 0.6 J/m², and leave those figures nearly as they are. Only 16 of the listed crystals were compared, so the rest are unchecked, as are films of Sb, Bi and compounds.", "properties": {"work of adhesion": {"bar": "missed, with an error in a change of 0.73 J/m² where at most 0.45 was allowed, and 73% of signs right where 80% were needed", "least_change_taken_as_resolved": "0.8 J/m²"}}, "failed": {"a work of adhesion's change between two substrates": "an error in a change of 0.68 J/m², against a bar of 0.45 and 0.60 for predicting no change"}}, "warnings": ["The film is perfectly ordered, and none of its elements is let gather at a face. Its contact angle is only formal."], "work_of_adhesion_J_per_m2": 0.58, "work_to_part_J_per_m2": 0.58, "work_to_part_before_sides_relax_J_per_m2": 0.85, "work_to_part_by_PET_MAD_J_per_m2": 0.39, "given_back_as_sides_relax_J_per_m2": {"film": 0.09, "ceramic": 0.17}, "contact_angle_degrees": 132, "metal_surface_energy_J_per_m2": 1.78, "ceramic_surface_energy_mean_of_both_faces_J_per_m2": 0.5, "first_layer_above_highest_ceramic_atom_angstrom": 2.33, "first_layer_to_nearest_ceramic_atom": {"N–Cl": {"least_angstrom": 3.04, "mean_angstrom": 3.16, "film_atoms": 6, "film_atoms_near_the_least": 6, "near_means_within_angstrom": 0.35}, "N–Li": {"least_angstrom": 2.19, "mean_angstrom": 3.03, "film_atoms": 6, "film_atoms_near_the_least": 2, "near_means_within_angstrom": 0.35}, "Ti–Cl": {"least_angstrom": 2.64, "mean_angstrom": 3.21, "film_atoms": 6, "film_atoms_near_the_least": 3, "near_means_within_angstrom": 0.35}, "Ti–Li": {"least_angstrom": 3.13, "mean_angstrom": 3.19, "film_atoms": 6, "film_atoms_near_the_least": 6, "near_means_within_angstrom": 0.35}}, "in_the_top_angstrom_of_a_cell_of_the_bare_face": "1 Cl and 1 Li", "area_angstrom2": 54.7, "film_principal_strains": [0.0412, -0.0183], "angle_as_laid_between_film_shortest_in_plane_bond_and_face_shortest_repeat_degrees": 11.4, "k_mesh": [4, 3, 1], "electron_barrier_with_HSE06_edges_eV": 2.99, "ceramic_HSE06_gap_on_its_mesh_eV": 7.91, "barrier_range_over_the_middle_atoms_eV": 0.46, "barrier_definition": "The bulk's HSE06 conduction edge, lined up on the electrostatic potential at the slab's middle atoms, less the slab's r²SCAN+rVV10 Fermi level. The range is the span of those atoms' line-ups. That span is between single sites of a thin, relaxed slab, and isn't the mean's error. In 173 test designs the innermost atoms alone moved the mean by at most about 0.25 eV.", "bulk_HSE06_and_r2SCAN_edges_seconds_on_16_CPUs": 10, "crystals": ["LiCl is indexed in Fm-3m, with a = 5.080 Å, as DFT relaxed it. It started from the Crystallography Open Database's entry 1010326, which PET-MAD relaxed first."], "structure_relaxed_by_PET_MAD": {"cell_angstrom": [[3.592, 5.08, 0.0], [-7.184, 5.08, 0.0], [0.0, 0.0, 27.222]], "elements": ["Cl", "Cl", "Cl", "Li", "Li", "Li", "Cl", "Cl", "Cl", "Li", "Li", "Li", "Cl", "Cl", "Cl", "Li", "Li", "Li", "Cl", "Cl", "Cl", "Li", "Li", "Li", "Cl", "Cl", "Cl", "Li", "Li", "Li", "Ti", "Ti", "Ti", "Ti", "Ti", "Ti", "N", "N", "N", "N", "N", "N", "Ti", "Ti", "Ti", "Ti", "Ti", "Ti", "N", "N", "N", "N", "N", "N", "Ti", "Ti", "Ti", "Ti", "Ti", "Ti", "N", "N", "N", "N", "N", "N", "Ti", "Ti", "Ti", "Ti", "Ti", "Ti", "N", "N", "N", "N", "N", "N"], "positions_angstrom": [[-3.6, 7.617, 5.5], [-0.008, 2.537, 5.5], [-0.008, 7.617, 5.5], [-3.597, 5.066, 5.786], [-3.597, 10.146, 5.786], [-0.005, 5.066, 5.786], [-1.802, 5.078, 7.337], [-5.394, 5.078, 7.337], [1.79, 5.078, 7.337], [-1.813, 7.612, 7.188], [1.779, 2.533, 7.188], [-1.813, 2.533, 7.188], [-3.592, 7.62, 9.146], [0.0, 2.54, 9.146], [-3.592, 2.54, 9.146], [-3.592, 5.08, 9.146], [0.0, 0.0, 9.146], [0.0, 5.08, 9.146], [-1.73, 5.18, 11.081], [-5.374, 5.063, 10.964], [1.74, 4.985, 10.951], [-1.802, 7.685, 10.835], [1.71, 2.448, 10.922], [-1.739, 2.64, 10.909], [-3.65, 7.617, 12.759], [-0.146, 2.207, 12.748], [0.07, 7.905, 12.739], [-3.503, 5.239, 12.903], [-3.641, 10.019, 12.508], [0.121, 5.59, 12.48], [-4.285, 11.74, 15.454], [-1.927, 10.01, 15.551], [-6.739, 13.361, 15.448], [-2.529, 14.237, 15.536], [-0.121, 12.568, 15.441], [-4.915, 15.929, 15.552], [-2.208, 12.134, 15.421], [0.166, 10.421, 15.274], [-4.614, 13.84, 15.399], [-4.005, 9.614, 15.334], [-1.632, 7.891, 15.414], [-6.428, 11.252, 15.344], [-4.643, 13.802, 17.512], [-2.212, 12.13, 17.519], [0.169, 10.431, 17.488], [-6.396, 11.298, 17.5], [-4.02, 9.593, 17.498], [-1.629, 7.892, 17.518], [-4.311, 11.704, 17.483], [-1.922, 10.01, 17.506], [-6.72, 13.396, 17.483], [-2.525, 14.248, 17.5], [-0.124, 12.551, 17.485], [-4.915, 15.932, 17.506], [-4.317, 11.706, 19.609], [-1.922, 10.012, 19.609], [-6.712, 13.399, 19.609], [-2.521, 14.246, 19.609], [-0.126, 12.552, 19.609], [-4.916, 15.939, 19.609], [-2.222, 12.129, 19.609], [0.173, 10.436, 19.609], [-4.616, 13.822, 19.609], [-4.018, 9.589, 19.609], [-1.623, 7.896, 19.609], [-6.412, 11.282, 19.609], [-4.616, 13.822, 21.722], [-2.222, 12.129, 21.722], [0.173, 10.436, 21.722], [-6.412, 11.282, 21.722], [-4.018, 9.589, 21.722], [-1.623, 7.896, 21.722], [-4.317, 11.706, 21.722], [-1.922, 10.012, 21.722], [-6.712, 13.399, 21.722], [-2.521, 14.246, 21.722], [-0.126, 12.552, 21.722], [-4.916, 15.939, 21.722]]}, "structure_relaxed_by_DFT": {"cell_angstrom": [[3.592, 5.08, 0.0], [-7.184, 5.08, 0.0], [0.0, 0.0, 27.222]], "elements": ["Cl", "Cl", "Cl", "Li", "Li", "Li", "Cl", "Cl", "Cl", "Li", "Li", "Li", "Cl", "Cl", "Cl", "Li", "Li", "Li", "Cl", "Cl", "Cl", "Li", "Li", "Li", "Cl", "Cl", "Cl", "Li", "Li", "Li", "Ti", "Ti", "Ti", "Ti", "Ti", "Ti", "N", "N", "N", "N", "N", "N", "Ti", "Ti", "Ti", "Ti", "Ti", "Ti", "N", "N", "N", "N", "N", "N", "Ti", "Ti", "Ti", "Ti", "Ti", "Ti", "N", "N", "N", "N", "N", "N", "Ti", "Ti", "Ti", "Ti", "Ti", "Ti", "N", "N", "N", "N", "N", "N"], "positions_angstrom": [[-3.6, 7.617, 5.5], [-0.008, 2.537, 5.5], [-0.008, 7.617, 5.5], [-3.597, 5.066, 5.786], [-3.597, 10.146, 5.786], [-0.005, 5.066, 5.786], [-1.802, 5.078, 7.337], [-5.394, 5.078, 7.337], [1.79, 5.078, 7.337], [-1.813, 7.612, 7.188], [1.779, 2.533, 7.188], [-1.813, 2.533, 7.188], [-3.592, 7.62, 9.146], [0.0, 2.54, 9.146], [-3.592, 2.54, 9.146], [-3.592, 5.08, 9.146], [0.0, 0.0, 9.146], [0.0, 5.08, 9.146], [-1.69, 5.18, 11.042], [-5.418, 5.056, 10.932], [1.736, 4.974, 10.972], [-1.81, 7.7, 10.919], [1.682, 2.423, 11.02], [-1.739, 2.658, 10.96], [-3.64, 7.562, 12.633], [-0.148, 2.202, 12.679], [0.065, 7.927, 12.628], [-3.436, 5.225, 12.924], [-3.734, 9.94, 12.768], [0.2, 5.618, 12.635], [-4.278, 11.746, 15.278], [-1.903, 10.003, 15.366], [-6.719, 13.334, 15.28], [-2.516, 14.218, 15.346], [-0.108, 12.566, 15.274], [-4.913, 15.925, 15.369], [-2.191, 12.13, 15.283], [0.178, 10.412, 15.107], [-4.604, 13.823, 15.251], [-3.981, 9.604, 15.115], [-1.619, 7.878, 15.276], [-6.422, 11.243, 15.152], [-4.621, 13.796, 17.346], [-2.203, 12.118, 17.357], [0.182, 10.421, 17.309], [-6.383, 11.283, 17.318], [-4.006, 9.587, 17.306], [-1.613, 7.888, 17.36], [-4.299, 11.698, 17.314], [-1.911, 10.003, 17.325], [-6.704, 13.386, 17.316], [-2.511, 14.238, 17.316], [-0.113, 12.545, 17.315], [-4.901, 15.926, 17.323], [-4.305, 11.696, 19.437], [-1.91, 10.003, 19.437], [-6.7, 13.389, 19.437], [-2.509, 14.236, 19.437], [-0.114, 12.543, 19.437], [-4.904, 15.929, 19.437], [-2.21, 12.119, 19.437], [0.185, 10.426, 19.437], [-4.604, 13.813, 19.437], [-4.006, 9.58, 19.437], [-1.611, 7.886, 19.437], [-6.4, 11.273, 19.437], [-4.604, 13.813, 21.55], [-2.21, 12.119, 21.55], [0.185, 10.426, 21.55], [-6.4, 11.273, 21.55], [-4.005, 9.58, 21.55], [-1.611, 7.886, 21.55], [-4.305, 11.696, 21.55], [-1.91, 10.003, 21.55], [-6.7, 13.389, 21.55], [-2.509, 14.236, 21.55], [-0.114, 12.543, 21.55], [-4.904, 15.929, 21.55]]}, "run_times": ["search of a film's placings with PET-MAD (78 atoms): 58 s on 16 vCPUs (AMD EPYC).", "r²SCAN+rVV10 relaxation of a slab, 5 runs (30 to 78 atoms): 22 to 113 s each on 16 vCPUs (AMD EPYC).", "r²SCAN+rVV10 levels of a slab (78 atoms): 23 s on 16 vCPUs (AMD EPYC)."]}